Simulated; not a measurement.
{"formula": "Au3In", "space_group": "P6_3/mmc", "property": "relaxed structure and formation energy", "method": {"name": "r²SCAN", "program": "dft", "known_error": "On alloys and other crystals with few anions or none in our tests, it missed measured formation enthalpies by 0.05 eV per atom and volumes by 1.5% on average. Its competing phases and elements may have used any of our builds. Put on one zero, their energies agreed within 0.13 meV per atom in nine of ten, but about one magnetic run in fifty ended in another state."}, "notes": ["A learned potential took the relaxation's first steps, and DFT finished it. No distortion of lower symmetry was looked for, except any that an order of spins or orbitals brings, so the crystal may be unstable against one.", "The values with spin–orbit coupling rest on a further run, with no atom moved. All the others leave it out.", "The hull is built from a list of measured and predicted phases of these elements, in the same method. Most of those were relaxed by a learned potential and then loosely by DFT, which in a few left the potential's cell as it was.", "In our tests the cohesive energies of 22 transition metals missed by 0.4 eV per atom on average, and a compound carries its elements' errors in proportion.", "The states at the Fermi level are averaged over about 0.1 eV.", "The formation energy is relative to fcc Au and tetragonal In."], "values": {"formation_energy_eV_per_atom": -0.133, "energy_above_hull_meV_per_atom": 9, "cohesive_energy_eV_per_atom": 3.3, "band_gap_eV": 0.0, "states_at_fermi_level_per_eV_per_atom": 0.33, "unenhanced_sommerfeld_coefficient_mJ_per_K2_per_mol_of_atoms": 0.77, "density_g_per_cm3": 15.87, "volume_Å3_per_atom": 18.45, "magnetic_order": "none", "formation_energy_with_spin_orbit_eV_per_atom": -0.13, "band_gap_with_spin_orbit_eV": 0.0, "states_at_fermi_level_with_spin_orbit_per_eV_per_atom": 0.34, "dimensions_of_bonding": 3, "is_polar": false, "nearest_neighbours_Å": {"Au–Au": 2.91, "Au–In": 2.92}, "neighbours": {"Au": "8 Au (4 at 2.91, 2 at 3.01 and 2 at 3.03 Å) and 4 In (2 at 2.92 and 2 at 3.02 Å) [anticuboctahedron]", "In": "12 Au (6 at 2.92 and 6 at 3.02 Å) [anticuboctahedron]"}, "lowest_mixture_of_other_formulas": [{"formula": "Au10In3", "space_group": "P6_3/m", "share_of_atoms": 0.929, "formation_energy_eV_per_atom": -0.131, "structure_is_from": "the Materials Project"}, {"formula": "AuIn", "space_group": "Cmcm", "share_of_atoms": 0.071, "formation_energy_eV_per_atom": -0.28, "structure_is_from": "our own calculations"}], "energy_above_that_mixture_meV_per_atom": 9}, "measured": ["Measured on InAu3 (Pmmn): volume 17.98 Å³/atom (diffraction)."], "structure": {"cell": {"a": 6.047, "c": 4.663}, "sites": [["Au", "6h", 0.8338, 0.6676, 0.25], ["In", "2c", "1/3", "2/3", 0.25]], "relaxed_in": "r²SCAN", "before_relaxation": {"source": "a calculated one from the Alexandria database", "space_group": "P6_3/mmc", "cell": {"a": 6.082, "c": 4.747}, "sites": [["Au", "6h", 0.834, 0.668, 0.25], ["In", "2c", "1/3", "2/3", 0.25]]}}, "notes_on_the_results": {"notes": ["Another structure of this formula, a measured one (COD 1510500) in space group Pmmn, lies 8 meV per atom below the crystal. That structure has a formation energy of −0.140 eV per atom and 18.4 Å³ per atom, and is listed with 8 atoms in its primitive cell. On its own mesh of k-points, that structure's gap is zero in r²SCAN.", "No lower state came from starting with parallel spins."]}, "run_times": {"relaxation_and_ground_state": ["The learned potential PET-MAD, first guess at the structure, which DFT may not use (8 atoms): 11 s on 4 vCPUs (AMD EPYC).", "r²SCAN single point, 5 runs (8 atoms): from 8 s (80 k-points, spin-polarised) to 13 s (288 k-points, spin-polarised, light settings) on 4 vCPUs (Intel Xeon), summing to 52 s.", "r²SCAN relaxation (8 atoms, 288 k-points, 10 steps): 25 s on 4 vCPUs (Intel Xeon).", "r²SCAN relaxation (8 atoms, 704 k-points, 7 steps): 10 s on 16 vCPUs (Intel Xeon).", "r²SCAN single point with band energies (8 atoms, 441 k-points, bands at 148 k-points): 22 s on 4 vCPUs (AMD EPYC).", "r²SCAN single point with density of states (8 atoms, 175 k-points, 1,400-point k-mesh for the density of states): 15 s on 4 vCPUs (Intel Xeon).", "r²SCAN+SOC single point with density of states (8 atoms, 175 k-points, 1,400-point k-mesh for the density of states): 16 s on 16 vCPUs (AMD EPYC).", "Together these used 15 vCPU-minutes."]}}